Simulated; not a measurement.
{"formula": "SrCa7Mn5Ti3O23", "space_group": "P1", "property": "orbital make-up of the electronic states", "method": {"name": "r²SCAN+U (U = 1.7 eV on Mn and 1.4 eV on Ti), with Löwdin's projections of the states", "program": "our DFT code", "known_error": "In our tests on eleven compounds of Cr to Ni, VASP's U, which acts on other orbitals than our DFT code's, gave the d states 1 to 9 points more of the valence edge, in one made the lowest empty state another band's, and moved the d states' centre up by up to 0.4 eV and the anion's p down by up to 0.6 in the five where those were compared, while another choice of orbitals often changes a share by 10 to 60% of itself."}, "notes": ["Our DFT code projects the states on free atoms' orbitals, made orthogonal by Löwdin's method, and our own script averages over energy, so counts and shares are approximate.", "A shell's centre is the mean energy of the middle 80% of its filled states, over all its element's atoms, and its marks are the means around their 10% and 90% points. Its count includes its share of the bonds, so a formally empty shell has one too.", "What a shell has below the lowest energy that is counted, as in the 2s bands of N, O and F, is left out, so its count can be short.", "Energies are from the Fermi level, and states are counted down to −12 eV. A shell may have gaps between its marks, so its centre is a mean and needn't be a level. Weight in a distant band can pull a mark far out, and the centre too.", "The U lowers the filled states of the shell that it acts on and raises the empty ones, so these figures depend on its size.", "Densities of states are of both spins, and are converged to about 5%, except beside narrow peaks and in dips. Those at the Fermi level are averaged over about 0.1 eV, so beside a steep edge they take in its tail.", "The rest of the states lies in shells that aren't named, such as most elements' outer s, or in no orbital, as between the atoms. Most metals' empty p shells aren't projected on, so their neighbours' counts and shares take in part of that weight.", "The empty d shells of Sr and Ca are projected on for the shares, and not for the counts.", "The d shells of Sr and Ca are wide enough to take in part of the neighbours' states, so their weight at the Fermi level can be too high.", "The remaining notes are on the crystal's structure and ground state.", "r²SCAN+U can choose the wrong magnetic order, or give one to a crystal that really has none."], "caution": "The crystal's structure or ground state is in some doubt; see the notes after the results.", "values": {"filled_shells": {"Mn 3d": {"electrons_per_atom": 4.8, "centre_eV": -4.77, "lower_mark_eV": -6.5, "upper_mark_eV": -1.9}, "Ti 3d": {"electrons_per_atom": 2.0, "centre_eV": -4.66, "lower_mark_eV": -5.9, "upper_mark_eV": -2.8}, "O 2p": {"electrons_per_atom": 5.1, "centre_eV": -3.6, "lower_mark_eV": -5.8, "upper_mark_eV": -1.8}}, "states_at_the_fermi_level_per_eV_per_atom": 0.044, "mean_states_per_eV_per_atom_in_ranges_from_the_fermi_level": {"−1.5 to 0 eV": 0.051, "−0.3 to 0 eV": 0.049, "0 to 0.3 eV": 0.057, "0 to 1.5 eV": 0.081}, "shares_at_the_fermi_level_percent": {"Mn 3d": 54, "O 2p": 36, "Ti 3d": 1, "Ca 3d": 1, "the rest": 8}, "states_at_the_fermi_level_per_eV_per_atom_of_its_element": {"Sr 4d": 0.002, "Ca 3d": 0.002, "Mn 3d": 0.19, "Ti 3d": 0.006, "O 2p": 0.027}}, "structure": {"cell": {"a": 7.578, "b": 7.592, "c": 7.61, "alpha": 89.83, "beta": 89.72, "gamma": 89.86}, "sites": [["Sr", "1a", -0.001, -0.0003, -0.0017], ["Ca", "1a", 0.4656, 0.5137, 0.9773], ["Ca", "1a", 0.4813, 0.5232, 0.4822], ["Ca", "1a", 0.5092, 0.0003, 0.0079], ["Ca", "1a", 0.5082, 0.9954, 0.5294], ["Ca", "1a", 0.9653, 0.5141, 0.9662], ["Ca", "1a", 0.966, 0.5082, 0.4939], ["Ca", "1a", 0.9903, 0.9865, 0.5162], ["Mn", "1a", 0.2347, 0.2592, 0.7488], ["Mn", "1a", 0.2392, 0.7535, 0.7424], ["Mn", "1a", 0.2397, 0.7556, 0.2515], ["Mn", "1a", 0.7329, 0.2579, 0.7485], ["Mn", "1a", 0.7342, 0.7541, 0.7491], ["Ti", "1a", 0.2299, 0.265, 0.231], ["Ti", "1a", 0.7363, 0.2563, 0.2547], ["Ti", "1a", 0.7391, 0.7532, 0.2468], ["O", "1a", 0.1918, 0.302, 0.0064], ["O", "1a", 0.2028, 0.0104, 0.7423], ["O", "1a", 0.2056, 0.719, 0.9987], ["O", "1a", 0.2099, 0.5049, 0.3067], ["O", "1a", 0.2748, 0.0077, 0.2212], ["O", "1a", 0.2814, 0.7886, 0.4953], ["O", "1a", 0.2798, 0.5036, 0.7111], ["O", "1a", 0.4818, 0.2967, 0.2363], ["O", "1a", 0.4824, 0.2159, 0.7787], ["O", "1a", 0.4863, 0.7902, 0.7843], ["O", "1a", 0.4864, 0.7136, 0.216], ["O", "1a", 0.6962, 0.2886, 0.5071], ["O", "1a", 0.6977, 0.0052, 0.2736], ["O", "1a", 0.7047, 0.506, 0.7849], ["O", "1a", 0.7061, 0.7306, 0.5036], ["O", "1a", 0.761, 0.2313, 0.0017], ["O", "1a", 0.7633, 0.7788, 0.9962], ["O", "1a", 0.7631, 0.0062, 0.7186], ["O", "1a", 0.7861, 0.5047, 0.2308], ["O", "1a", 0.985, 0.2935, 0.713], ["O", "1a", 0.9871, 0.7221, 0.7159], ["O", "1a", 0.9925, 0.791, 0.2814], ["O", "1a", 0.9946, 0.2182, 0.3108]], "relaxed_in": "r²SCAN+U (U = 1.7 eV on Mn and 1.4 eV on Ti)", "starting_structure": "a calculated one from the Alexandria database"}, "ground_state": {"method": "r²SCAN+U", "program": "our DFT code", "energy_above_hull_meV_per_atom": 40, "magnetic_order": "ferromagnetic"}, "notes_on_the_results": {"notes": ["Within 1.5 eV of the Fermi level the density of states, per eV and atom and averaged over about 0.1 eV, is highest (0.49) at the lower end of that range. Unaveraged, it is under 0.002, as in a gap or a very light band, from about −1.13 to −0.73 eV.", "The remaining notes are on the crystal's structure and ground state.", "The electrons with a U may settle in several states, and this is the lowest that a search found in this cell.", "The ground state's Fermi level lies about 0.8 eV above a gap of about 0.4 eV, with 1 electron between them for every 39 atoms.", "The crystal comes out as a metal with its U, which suits insulators: a U favours moments, and an order of charges or orbitals that would open a gap can be missed."]}, "run_times": {"this_property": ["Our DFT code, r²SCAN+U single point with density of states, 2 runs (39 atoms, 5×5×5 k-mesh, 9×9×9 k-mesh for the density of states, spin-polarised): 27 to 28 min each on 16 vCPUs (AMD EPYC).", "Of these, the runs added for the analysis of the shells (methods run: r²SCAN+U) used 7.3 vCPU-hours.", "Of these, the runs added for the analysis of the Fermi level (methods run: r²SCAN+U) used 7.4 vCPU-hours.", "A calculation may also rest on runs that weren't added for it."]}}